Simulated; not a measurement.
{"formula": "La6InAl", "space_group": "P4/mmm", "property": "optical response and colour of a metal", "method": {"name": "r²SCAN", "program": "dft", "known_error": "In our tests on 21 metals, its reflectance near 633 nm missed the measured one by 4 percentage points in the median, but by 19 to 28 in copper, TiN and AuAl₂, and in an earlier test by 38 in VN."}, "notes": ["The spectrum is that of independent particles, without local fields or spin–orbit coupling. The free electrons' damping isn't calculated, but taken as 0.1 eV. The transitions between bands are smeared by 0.1 eV, and their lifetimes, which would smooth peaks and dips, are left out.", "A reflectance is a flat surface's at normal incidence, and the colour is that of its mirror reflection in daylight. They and ε are means over polarisations. The film is free-standing and has that mean ε, and the sunlight is AM1.5G. The sphere is far smaller than the wavelength, and a value for a range is a mean over photon energy.", "These are the figures of the magnetic order that is given, and can change much with that order. The plasma energy and colour can be far off if the moments are false. r²SCAN misplaces the f levels of La, so the transitions from or to them are unreliable.", "The lowest plasmon is taken as the first energy at which ε₁ rises through zero with an ε₂ under 2, or under 5 if that zero is sharp. The strongest peak of energy loss can lie far higher. Over 8 eV ε₁ often grazes zero, so the plasmon can be many eV wide, and another zero could have counted. Its energy hasn't been tested against measurement."], "caution": "The crystal's structure or ground state is in some doubt; see the notes after the results.", "values": {"unscreened_plasma_energy_of_free_electrons_eV": 3.6, "polarisation_of_plasmon_and_onset": "none, as they are those of the mean ε", "lowest_plasmon_eV": 9.82, "interband_onset_eV": null, "reflectance_percent": {"450 nm": 65, "550 nm": 68, "633 nm": 69, "650 nm": 68}, "permittivity_at_633_nm": {"ε1": -14, "ε2": 28}, "interband_ε2": {"0.5 eV": 52, "0.75 eV": 43, "1 eV": 45, "1.25 eV": 41, "1.5 eV": 36, "2 eV": 26, "3 eV": 8.7, "5 eV": 6.9}, "plasmonic_quality_−ε1/ε2_at_633_nm": 0.49, "colour_CIELAB": {"L*": 86, "a*": -1, "b*": 2, "C*": 3}, "sunlight_absorbed_by_an_opaque_piece_percent": 34, "daylight_through_a_10_nm_film_percent": 19, "width_of_hyperbolic_range_eV": 0.0, "absorption_of_a_small_sphere_in_water_um2_per_um3": {"400 to 700 nm": 16, "700 to 1350 nm": 3.7}, "mean_interband_ε2_from_800_to_2500_nm": 43}, "structure": {"cell": {"a": 5.036, "c": 10.059}, "sites": [["La", "1a", 0, 0, 0], ["La", "1b", 0, 0, 0.5], ["La", "4i", 0, 0.5, 0.2556], ["In", "1c", 0.5, 0.5, 0], ["Al", "1d", 0.5, 0.5, 0.5]], "relaxed_in": "r²SCAN", "starting_structure": "a calculated one from the Alexandria database"}, "ground_state": {"method": "r²SCAN", "program": "dft", "energy_above_hull_meV_per_atom": 23, "magnetic_order": "ferromagnetic", "kind_of_order_is_decided_in_this_method": false}, "notes_on_the_results": {"notes": ["The mean ε₁ first rises through zero at 0.82 eV, but with an ε₂ of 44 that is too damped to count as a plasmon. The lowest zero that is sharp, or has little loss, is the plasmon at 9.82 eV.", "Up to 8 eV, the mean ε₂ of the transitions between bands has a local peak of 8.6 at 4.1 eV. It is already over 1 at 0.3 eV, the lowest energy that is looked at, so no onset is given. A clear window, in which it stays under 1 just above the plasmon, is looked for only where the plasmon lies under 5 eV.", "Between 0.5 and 5 eV, a small sphere of it in water absorbs with its most prominent peak at 3.64 eV, where its cross-section for each volume is 59 μm² per μm³ and ε is −2.9 + 6.5i. By 5 eV that cross-section has risen further, to 75. The sphere's plasmon needs ε₁ near −3.5 and a small ε₂.", "The remaining notes are on the crystal's structure and ground state.", "The magnetic order is undecided, since the lowest states are too close to rank with confidence. DFT often gives a metal weak moments that the real one lacks, so this one's may not be real."]}, "run_times": {"this_property": ["r²SCAN single point with independent-particle optics (8 atoms, 384 k-points, 192-point k-mesh for the optics, 184 bands, k·p interpolation between the k-points, spin-polarised): 4.3 min on 4 vCPUs (AMD EPYC)."]}}